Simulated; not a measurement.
{"formula": "Cu2Mn3O8", "space_group": "C2/m", "property": "surface energy and band edges", "of": {"face": "(1 0 0)", "termination": "Cu, with 2 O at 0.93 Å beneath it as cut"}, "method": {"name": "r²SCAN+U (U = 1.7 eV on Mn) on a slab, with HSE06 for the band edges that are marked so", "program": "dft", "known_error": "Magnets with a gap are untested, and on ten faces of other crystals ionisation energies were on average 0.8 eV too low in r²SCAN and 0.4 eV off in HSE06, and up to 1.7 and 1.1 too low. No slab in those tests had a U."}, "notes": ["The slab was started in the crystal's magnetic order, and no other was tried at the face.", "The band edges are the crystal's own, and leave out the face's states in the gap.", "The moments are sizes, for each element's outermost atoms, however deep those lie. Each is within a sphere whose radius is about 0.4 of its atom's shortest bond, so a change in that bond at the face changes the value by that alone.", "The cut breaks 14.4 Cu–O (2.01 Å) bonds per nm², for the two new faces together.", "With a U, the d or f electrons at a face may have several states, and no other was sought.", "The slab is bare and stoichiometric. A learned potential (PET-OMat) chose its cut and starting positions, from which r²SCAN+U relaxed it, with its middle held. A reconstruction may have been missed.", "The remaining notes are on the crystal's structure and ground state.", "r²SCAN binds monovalent Cu in oxides too weakly against divalent Cu and the metal, by about 0.1 eV for each Cu atom in our test against measurement. So it makes Cu₂O unstable against CuO and Cu, though the real one is stable.", "r²SCAN+U can choose the wrong magnetic order, or give one to a crystal that really has none."], "caution": "The crystal's structure or ground state is in some doubt; see the notes after the results.", "structure": {"cell": {"a": 9.601, "b": 5.635, "c": 4.934, "beta": 100.83}, "sites": [["Cu", "4i", 0.2825, 0, 0.9329], ["Mn", "2a", 0, 0, 0], ["Mn", "4h", 0, 0.258, 0.5], ["O", "4i", 0.1006, 0, 0.362], ["O", "4i", 0.3973, 0, 0.6157], ["O", "8j", 0.1193, 0.2283, 0.8639]], "relaxed_in": "r²SCAN+U (U = 1.7 eV on Mn)", "starting_structure": "a measured one from the Crystallography Open Database", "slab": {"atoms": 78, "thickness_A": 28.3, "surface_cell": {"a": 4.93, "b": 5.64, "gamma": 90.0}}}, "values": {"surface_energy_J_per_m2": 0.62, "ionisation_energy_eV": 6.34, "electron_affinity_eV": 5.57, "ionisation_energy_hse06_eV": 7.34, "electron_affinity_hse06_eV": 4.47, "gap_at_face_eV": 0.31, "empty_surface_states_below_conduction_bottom_eV": 0.47, "tensile_surface_stress_averaged_over_directions_N_per_m": -1.8, "outer_atoms_move_out_from_slab_middle_A": {"Cu": -0.7}, "moment_within_spheres_of_topmost_atoms_μB": {"Cu": 0.57, "Mn": 2.59}, "their_moment_within_spheres_in_the_crystal_μB": {"Cu": 0.66, "Mn": 2.59}}, "ground_state": {"method": "r²SCAN+U", "program": "dft", "energy_above_hull_meV_per_atom": 12, "magnetic_order": "antiferromagnetic"}, "notes_on_the_results": {"notes": ["The remaining notes are on the crystal's structure and ground state.", "In rougher runs, whose k-points may differ, another magnetic order has nearly the lowest one's energy, and a gap in r²SCAN+U that is about 0.5 eV narrower.", "The crystal has moments on Cu, which has no U, and in our tests on such compounds the gap in r²SCAN+U was typically a third of HSE06's."]}, "run_times": {"this_property": ["The learned potential PET-OMat, first guess at the structure, which DFT may not use (26 atoms): 8 s on 4 vCPUs (Intel Xeon).", "The learned potential PET-OMat, screening and relaxations of candidate slabs, 5 runs: from 11 s (at most 96 atoms) to 4.2 min (at most 198 atoms, 7 faces) on 16 vCPUs (Intel Xeon), summing to 10 min.", "r²SCAN+U relaxation in a fixed cell, 6 runs (spin-polarised, cell with vacuum): from 90 s (52 atoms, 20 k-points, 5 steps) to 6.6 min (182 atoms, 6 k-points, 4 steps) on 16 vCPUs (AMD EPYC), summing to 22 min.", "r²SCAN+U single point, 11 runs (spin-polarised): from 15 s (26 atoms, 120 k-points) to 9.4 min (182 atoms, 12 k-points, cell with vacuum) on 16 vCPUs (AMD EPYC), summing to 28 min.", "r²SCAN+U single point with band energies, 4 runs (spin-polarised): from 10 s (26 atoms, 75 k-points, bands at 1 k-point) to 11 min (182 atoms, 12 k-points, bands at 17 k-points, cell with vacuum) on 16 vCPUs (AMD EPYC), summing to 23 min.", "r²SCAN+U single point with band energies (26 atoms, 30 k-points, bands at 1 k-point, spin-polarised): 17 s on 4 vCPUs (AMD EPYC).", "HSE06 single point with band energies (26 atoms, 30 k-points, bands at 4 k-points, spin-polarised): 61 s on 16 vCPUs (AMD EPYC).", "HSE06 single point (52 atoms, 12 k-points, spin-polarised, cell with vacuum): 77 min on 16 vCPUs (AMD EPYC).", "HSE06 single point (78 atoms, 8 k-points, spin-polarised, cell with vacuum): 2.0 h on 32 vCPUs (AMD EPYC).", "Together these used 107 vCPU-hours.", "These runs were for 3 cuts of its faces together."]}}